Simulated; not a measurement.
{"material": "monolayer HfSe₂ on TiC(100)", "family": "contacts to monolayer semiconductors", "design": {"channel": "HfSe2", "contact": "TiC", "face": null}, "system": "monolayer HfSe₂ on TiC(100)", "channel": "HfSe₂", "contact": "TiC", "contact_structure": "rock salt", "contact_face": "(100)", "method": "One unstrained sheet on a slab of the contact, relaxed in r²SCAN+rVV10 by our DFT code, with 0.1 eV of Gaussian smearing, from a structure that the learned potential PET-MAD had chosen and relaxed. The free sheet's HSE06 band edges, with spin–orbit shifts from r²SCAN in VASP, are placed by the electrostatic potential at the sheet's innermost atoms. The values are the cells' weighted mean.", "check_against_measurements": {"summary": "Against published spectra of 18 monolayers on clean conductors (such as those of Bruix et al.), hole barriers were 0.20 eV off (root mean square, and 0.64 at worst), and the change from one channel to another 0.13 eV off, while three monolayer transistors' electron barriers (Xing et al. and Liu et al.) were 0.16 to 0.63 eV under the calculated ones. The change from one contact to another is much less sure: in those spectra it was 0.23 eV off, no better than predicting no change (0.20), and in devices, mostly of thicker flakes that were calculated as one sheet, it was 0.34 eV off against 0.42, a gain that rests on one laboratory's series, with only 5 of 14 large calculated changes measured at half their size or more. One more measured contact gave no result, as its relaxation didn't settle. A later comparison, with one spectrum each of MoSSe, WSSe, PtTe₂, phosphorene, arsenene and PbI₂ (such as that of Sakano et al.), was worse: their hole barriers were 0.38 eV off (0.73 for phosphorene), and a change of channel 0.41 eV, against 0.73 for predicting none. Beyond those, only the dichalcogenides of Mo and W, PtSe₂, InSe and GaSe were compared. The other properties, the metallic compounds and most of the other contacts weren't.", "properties": {"electron barrier": {"bar": "missed, with an error of 0.23 eV in a change of contact in spectra, against 0.20 for predicting no change, though it met the bar in devices and, over all the spectra, for a change of channel", "least_change_taken_as_resolved": "0.45 eV"}, "hole barrier": {"bar": "missed, with an error of 0.23 eV in a change of contact in spectra, against 0.20 for predicting no change, though it met the bar in devices and, over all the spectra, for a change of channel", "least_change_taken_as_resolved": "0.45 eV"}}, "failed": {"a barrier's change between two contacts, against spectra": "an error in a change of 0.23 eV, against a bar of 0.40 and 0.20 for predicting no change, though it beat that against devices"}}, "limits": "This is an ideal, clean and static contact to an undoped sheet, unlike a metal that is evaporated straight onto one. The free sheet's edges are moved rigidly, which leaves out the contact's screening of the gap and the mixing of their states. Barriers read from transistors can be far lower. Only pure Fe, Co and Ni have spin, and no charge density wave is looked for. The sheet can shift one thin slab's work function by up to about 0.3 eV.", "definitions": "The electron barrier is the sheet's conduction edge less the Fermi level, and the hole barrier the Fermi level less its valence edge. The spacing is between the two facing planes of atoms. The work of separation parts the two without letting either relax.", "free_sheet": {"structure": "1T", "lattice_A": [3.754, 3.754], "ionisation_energy_eV": 5.908, "electron_affinity_eV": 4.772}, "values": {"electron_barrier_eV": 0.234, "hole_barrier_eV": 0.902, "work_function_of_slab_underside_eV": 4.701, "vacuum_level_change_on_adding_sheet_eV": 0.286, "rigid_work_of_separation_J_per_m2": 0.402, "spacing_between_outer_planes_A": 3.161}, "cells": [{"contact_thickness": "5 planes", "contact_strains": [0.0427, 0.0034], "area_A2": 146.49, "weight": 0.5, "values": {"electron_barrier_eV": 0.237, "hole_barrier_eV": 0.899, "work_function_of_slab_underside_eV": 4.728, "vacuum_level_change_on_adding_sheet_eV": 0.263, "rigid_work_of_separation_J_per_m2": 0.4, "spacing_between_outer_planes_A": 3.162}, "largest_force_eV_per_A": 0.015, "structure_from_learned_potential": {"cell_A": [[-0.0, 13.006, 0.0], [-11.263, -6.503, 0.0], [0.0, 0.0, 28.81]], "symbols": ["Hf", "Se", "Se", "Hf", "Se", "Se", "Hf", "Se", "Se", "Hf", "Se", "Se", "Hf", "Se", "Se", "Hf", "Se", "Se", "Hf", "Se", "Se", "Hf", "Se", "Se", "Hf", "Se", "Se", "Hf", "Se", "Se", "Hf", "Se", "Se", "Hf", "Se", "Se", "Ti", "Ti", "Ti", "Ti", "Ti", "Ti", "Ti", "Ti", "Ti", "Ti", "Ti", "Ti", "Ti", "Ti", "Ti", "C", "C", "C", "C", "C", "C", "C", "C", "C", "C", "C", "C", "C", "C", "C", "Ti", "Ti", "Ti", "Ti", "Ti", "Ti", "Ti", "Ti", "Ti", "Ti", "Ti", "Ti", "Ti", "Ti", "Ti", "C", "C", "C", "C", "C", "C", "C", "C", "C", "C", "C", "C", "C", "C", "C", "Ti", "Ti", "Ti", "Ti", "Ti", "Ti", "Ti", "Ti", "Ti", "Ti", "Ti", "Ti", "Ti", "Ti", "Ti", "C", "C", "C", "C", "C", "C", "C", "C", "C", "C", "C", "C", "C", "C", "C", "Ti", "Ti", "Ti", "Ti", "Ti", "Ti", "Ti", "Ti", "Ti", "Ti", "Ti", "Ti", "Ti", "Ti", "Ti", "C", "C", "C", "C", "C", "C", "C", "C", "C", "C", "C", "C", "C", "C", "C", "Ti", "Ti", "Ti", "Ti", "Ti", "Ti", "Ti", "Ti", "Ti", "Ti", "Ti", "Ti", "Ti", "Ti", "Ti", "C", "C", "C", "C", "C", "C", "C", "C", "C", "C", "C", "C", "C", "C", "C"], "positions_A": [[-9.814, 7.998, 20.25], [-9.782, 10.194, 21.763], [-7.966, 9.075, 18.636], [-6.062, 7.992, 20.199], [-6.029, 10.136, 21.772], [-4.174, 9.059, 18.601], [-7.88, 11.248, 20.222], [-7.875, 13.414, 21.772], [-5.973, 12.319, 18.677], [-9.722, 14.496, 20.202], [-9.752, 16.641, 21.774], [-7.816, 15.578, 18.638], [-4.134, 11.214, 20.247], [-4.129, 13.393, 21.81], [-2.259, 12.296, 18.705], [-5.971, 14.502, 20.251], [-5.998, 16.698, 21.764], [-4.1, 15.589, 18.685], [-7.904, 17.75, 20.222], [-7.905, 19.917, 21.771], [-6.066, 18.854, 18.602], [-0.387, 11.214, 20.248], [-0.39, 13.393, 21.81], [1.454, 12.318, 18.677], [-2.261, 14.503, 20.277], [-2.259, 16.727, 21.757], [-0.419, 15.59, 18.685], [-4.145, 17.778, 20.19], [-4.145, 19.933, 21.727], [-2.258, 18.868, 18.576], [-0.376, 17.779, 20.192], [-0.373, 19.933, 21.728], [1.548, 18.855, 18.604], [-2.26, 20.998, 20.177], [-2.259, 23.116, 21.779], [-0.342, 22.065, 18.602], [0.006, 0.003, 15.517], [0.0, 4.324, 15.517], [-2.252, 2.164, 15.518], [-4.508, 0.002, 15.517], [-6.753, -2.165, 15.52], [-8.997, -4.335, 15.531], [-0.004, 8.673, 15.556], [-2.252, 6.498, 15.554], [-4.503, 4.324, 15.516], [-6.769, 2.168, 15.53], [-9.019, -0.008, 15.54], [-2.251, 10.849, 15.522], [-4.499, 8.673, 15.556], [-6.748, 6.496, 15.54], [-9.012, 4.339, 15.52], [-6.759, 4.328, 15.579], [-6.728, 8.67, 15.58], [-8.979, 6.515, 15.577], [-0.003, 10.856, 15.583], [-2.252, 8.676, 15.589], [-4.488, 6.507, 15.59], [-6.789, 0.013, 15.577], [-9.009, -2.174, 15.579], [0.024, 2.159, 15.564], [-2.253, 0.022, 15.567], [-4.502, -2.15, 15.583], [-9.04, 2.168, 15.579], [-0.017, 6.507, 15.589], [-2.253, 4.314, 15.583], [-4.528, 2.159, 15.564], [-9.011, 6.503, 13.45], [-9.011, -2.168, 13.45], [0.0, 2.168, 13.45], [-2.253, 0.0, 13.45], [-4.505, -2.168, 13.45], [-6.758, 8.671, 13.45], [-9.011, 2.168, 13.45], [0.0, 6.503, 13.45], [-2.253, 4.335, 13.45], [-4.505, 2.168, 13.45], [-6.758, 0.0, 13.45], [-11.263, 4.335, 13.45], [-2.253, 8.671, 13.45], [-4.505, 6.503, 13.45], [-6.758, 4.335, 13.45], [-4.505, 4.335, 13.46], [-4.505, 8.671, 13.46], [-6.758, 6.503, 13.46], [-9.011, 4.335, 13.46], [0.0, 8.671, 13.46], [-2.253, 6.503, 13.46], [-4.505, 0.0, 13.46], [-6.758, -2.168, 13.46], [-9.011, -4.335, 13.46], [0.0, 13.006, 13.46], [-2.253, 10.838, 13.46], [-6.758, 2.168, 13.46], [-9.011, 0.0, 13.46], [0.0, 4.335, 13.46], [-2.253, 2.168, 13.46], [-6.758, 6.503, 11.302], [-6.758, -2.168, 11.302], [-9.011, -4.335, 11.302], [0.0, 0.0, 11.302], [-2.253, 10.838, 11.302], [-4.505, 8.671, 11.302], [-6.758, 2.168, 11.302], [-9.011, 0.0, 11.302], [0.0, 4.335, 11.302], [-2.253, 2.168, 11.302], [-4.505, 0.0, 11.302], [-9.011, 4.335, 11.302], [0.0, 8.671, 11.302], [-2.253, 6.503, 11.302], [-4.505, 4.335, 11.302], [-2.253, 4.335, 11.3], [-2.253, 8.671, 11.3], [-4.505, 6.503, 11.3], [-6.758, 4.335, 11.3], [-9.011, 2.168, 11.3], [-11.263, 0.0, 11.3], [-2.253, 0.0, 11.3], [-4.505, -2.168, 11.3], [-6.758, 8.671, 11.3], [-9.011, 6.503, 11.3], [0.0, 10.838, 11.3], [-4.505, 2.168, 11.3], [-6.758, 0.0, 11.3], [-9.011, -2.168, 11.3], [0.0, 2.168, 11.3], [-4.505, 6.503, 9.162], [-4.505, -2.168, 9.162], [-6.758, 8.671, 9.162], [-9.011, 6.503, 9.162], [0.0, 10.838, 9.162], [-2.253, 8.671, 9.162], [-4.505, 2.168, 9.162], [-6.758, 0.0, 9.162], [-9.011, -2.168, 9.162], [0.0, 2.168, 9.162], [-2.253, 0.0, 9.162], [-6.758, 4.335, 9.162], [-9.011, 2.168, 9.162], [0.0, 6.503, 9.162], [-2.253, 4.335, 9.162], [0.0, 4.335, 9.154], [-11.263, 2.168, 9.154], [-2.253, 6.503, 9.154], [-4.505, 4.335, 9.154], [-6.758, 2.168, 9.154], [-9.011, 0.0, 9.154], [-11.263, 6.503, 9.154], [-2.253, 10.838, 9.154], [-4.505, 8.671, 9.154], [-6.758, 6.503, 9.154], [-9.011, 4.335, 9.154], [-2.253, 2.168, 9.154], [-4.505, 0.0, 9.154], [-6.758, -2.168, 9.154], [-9.011, -4.335, 9.154], [-2.253, 6.503, 7.092], [-2.253, 10.838, 7.092], [-4.505, 8.671, 7.092], [-6.758, 6.503, 7.092], [-9.011, 4.335, 7.092], [0.0, 8.671, 7.092], [-2.253, 2.168, 7.092], [-4.505, 0.0, 7.092], [-6.758, -2.168, 7.092], [-9.011, -4.335, 7.092], [0.0, 0.0, 7.092], [-4.505, 4.335, 7.092], [-6.758, 2.168, 7.092], [-9.011, 0.0, 7.092], [0.0, 4.335, 7.092], [-9.011, -2.168, 7.0], [-9.011, 2.168, 7.0], [-11.263, 0.0, 7.0], [-2.253, 4.335, 7.0], [-4.505, 2.168, 7.0], [-6.758, 0.0, 7.0], [-9.011, 6.503, 7.0], [-11.263, 4.335, 7.0], [-2.253, 8.671, 7.0], [-4.505, 6.503, 7.0], [-6.758, 4.335, 7.0], [-11.263, -4.335, 7.0], [-2.253, 0.0, 7.0], [-4.505, -2.168, 7.0], [-6.758, 8.671, 7.0]]}, "structure_after_dft": {"cell_A": [[-0.0, 13.006, 0.0], [-11.263, -6.503, 0.0], [0.0, 0.0, 28.81]], "symbols": ["Hf", "Se", "Se", "Hf", "Se", "Se", "Hf", "Se", "Se", "Hf", "Se", "Se", "Hf", "Se", "Se", "Hf", "Se", "Se", "Hf", "Se", "Se", "Hf", "Se", "Se", "Hf", "Se", "Se", "Hf", "Se", "Se", "Hf", "Se", "Se", "Hf", "Se", "Se", "Ti", "Ti", "Ti", "Ti", "Ti", "Ti", "Ti", "Ti", "Ti", "Ti", "Ti", "Ti", "Ti", "Ti", "Ti", "C", "C", "C", "C", "C", "C", "C", "C", "C", "C", "C", "C", "C", "C", "C", "Ti", "Ti", "Ti", "Ti", "Ti", "Ti", "Ti", "Ti", "Ti", "Ti", "Ti", "Ti", "Ti", "Ti", "Ti", "C", "C", "C", "C", "C", "C", "C", "C", "C", "C", "C", "C", "C", "C", "C", "Ti", "Ti", "Ti", "Ti", "Ti", "Ti", "Ti", "Ti", "Ti", "Ti", "Ti", "Ti", "Ti", "Ti", "Ti", "C", "C", "C", "C", "C", "C", "C", "C", "C", "C", "C", "C", "C", "C", "C", "Ti", "Ti", "Ti", "Ti", "Ti", "Ti", "Ti", "Ti", "Ti", "Ti", "Ti", "Ti", "Ti", "Ti", "Ti", "C", "C", "C", "C", "C", "C", "C", "C", "C", "C", "C", "C", "C", "C", "C", "Ti", "Ti", "Ti", "Ti", "Ti", "Ti", "Ti", "Ti", "Ti", "Ti", "Ti", "Ti", "Ti", "Ti", "Ti", "C", "C", "C", "C", "C", "C", "C", "C", "C", "C", "C", "C", "C", "C", "C"], "positions_A": [[-9.783, 7.999, 20.3], [-9.776, 10.186, 21.822], [-7.93, 9.074, 18.706], [-6.032, 7.994, 20.254], [-6.022, 10.138, 21.829], [-4.159, 9.076, 18.675], [-7.885, 11.248, 20.269], [-7.892, 13.409, 21.832], [-5.99, 12.325, 18.731], [-9.752, 14.496, 20.255], [-9.761, 16.642, 21.829], [-7.854, 15.576, 18.706], [-4.136, 11.237, 20.299], [-4.136, 13.403, 21.86], [-2.26, 12.315, 18.756], [-6.002, 14.502, 20.301], [-6.008, 16.69, 21.821], [-4.123, 15.574, 18.736], [-7.899, 17.751, 20.268], [-7.892, 19.912, 21.83], [-6.045, 18.843, 18.674], [-0.385, 11.237, 20.298], [-0.385, 13.404, 21.859], [1.469, 12.325, 18.73], [-2.261, 14.506, 20.313], [-2.26, 16.712, 21.812], [-0.398, 15.575, 18.735], [-4.142, 17.762, 20.237], [-4.137, 19.919, 21.791], [-2.26, 18.847, 18.647], [-0.377, 17.762, 20.237], [-0.383, 19.919, 21.792], [1.525, 18.842, 18.675], [-2.26, 20.997, 20.226], [-2.26, 23.12, 21.828], [-0.361, 22.082, 18.676], [0.007, 0.0, 15.495], [0.0, 4.328, 15.496], [-2.253, 2.166, 15.494], [-4.513, 0.0, 15.495], [-6.756, -2.164, 15.498], [-8.997, -4.333, 15.507], [-0.008, 8.677, 15.526], [-2.253, 6.495, 15.525], [-4.506, 4.328, 15.496], [-6.772, 2.169, 15.507], [-9.023, -0.005, 15.514], [-2.253, 10.848, 15.499], [-4.497, 8.677, 15.526], [-6.746, 6.498, 15.514], [-9.012, 4.339, 15.498], [-6.76, 4.329, 15.577], [-6.739, 8.671, 15.578], [-8.993, 6.508, 15.577], [-0.001, 10.85, 15.578], [-2.253, 8.676, 15.584], [-4.495, 6.499, 15.584], [-6.776, 0.005, 15.577], [-9.01, -2.173, 15.577], [0.012, 2.16, 15.571], [-2.253, 0.01, 15.573], [-4.504, -2.156, 15.578], [-9.03, 2.168, 15.578], [-0.011, 6.5, 15.583], [-2.253, 4.318, 15.577], [-4.517, 2.16, 15.571], [-9.011, 6.503, 13.423], [-9.011, -2.168, 13.423], [0.0, 2.168, 13.423], [-2.253, 0.0, 13.423], [-4.505, -2.168, 13.423], [-6.758, 8.671, 13.423], [-9.011, 2.168, 13.423], [0.0, 6.503, 13.423], [-2.253, 4.335, 13.423], [-4.505, 2.168, 13.423], [-6.758, 0.0, 13.423], [-11.263, 4.335, 13.423], [-2.253, 8.671, 13.423], [-4.505, 6.503, 13.423], [-6.758, 4.335, 13.423], [-4.505, 4.335, 13.448], [-4.505, 8.671, 13.448], [-6.758, 6.503, 13.448], [-9.011, 4.335, 13.448], [0.0, 8.671, 13.448], [-2.253, 6.503, 13.448], [-4.505, 0.0, 13.448], [-6.758, -2.168, 13.448], [-9.011, -4.335, 13.448], [0.0, 13.006, 13.448], [-2.253, 10.838, 13.448], [-6.758, 2.168, 13.448], [-9.011, 0.0, 13.448], [0.0, 4.335, 13.448], [-2.253, 2.168, 13.448], [-6.758, 6.503, 11.296], [-6.758, -2.168, 11.296], [-9.011, -4.335, 11.296], [0.0, 0.0, 11.296], [-2.253, 10.838, 11.296], [-4.505, 8.671, 11.296], [-6.758, 2.168, 11.296], [-9.011, 0.0, 11.296], [0.0, 4.335, 11.296], [-2.253, 2.168, 11.296], [-4.505, 0.0, 11.296], [-9.011, 4.335, 11.296], [0.0, 8.671, 11.296], [-2.253, 6.503, 11.296], [-4.505, 4.335, 11.296], [-2.253, 4.335, 11.292], [-2.253, 8.671, 11.292], [-4.505, 6.503, 11.292], [-6.758, 4.335, 11.292], [-9.011, 2.168, 11.292], [-11.263, 0.0, 11.292], [-2.253, 0.0, 11.292], [-4.505, -2.168, 11.292], [-6.758, 8.671, 11.292], [-9.011, 6.503, 11.292], [0.0, 10.838, 11.292], [-4.505, 2.168, 11.292], [-6.758, 0.0, 11.292], [-9.011, -2.168, 11.292], [0.0, 2.168, 11.292], [-4.505, 6.503, 9.167], [-4.505, -2.168, 9.167], [-6.758, 8.671, 9.167], [-9.011, 6.503, 9.167], [0.0, 10.838, 9.167], [-2.253, 8.671, 9.167], [-4.505, 2.168, 9.167], [-6.758, 0.0, 9.167], [-9.011, -2.168, 9.167], [0.0, 2.168, 9.167], [-2.253, 0.0, 9.167], [-6.758, 4.335, 9.167], [-9.011, 2.168, 9.167], [0.0, 6.503, 9.167], [-2.253, 4.335, 9.167], [0.0, 4.335, 9.141], [-11.263, 2.168, 9.141], [-2.253, 6.503, 9.141], [-4.505, 4.335, 9.141], [-6.758, 2.168, 9.141], [-9.011, 0.0, 9.141], [-11.263, 6.503, 9.141], [-2.253, 10.838, 9.141], [-4.505, 8.671, 9.141], [-6.758, 6.503, 9.141], [-9.011, 4.335, 9.141], [-2.253, 2.168, 9.141], [-4.505, 0.0, 9.141], [-6.758, -2.168, 9.141], [-9.011, -4.335, 9.141], [-2.253, 6.503, 7.091], [-2.253, 10.838, 7.091], [-4.505, 8.671, 7.091], [-6.758, 6.503, 7.091], [-9.011, 4.335, 7.091], [0.0, 8.671, 7.091], [-2.253, 2.168, 7.091], [-4.505, 0.0, 7.091], [-6.758, -2.168, 7.091], [-9.011, -4.335, 7.091], [0.0, 0.0, 7.091], [-4.505, 4.335, 7.091], [-6.758, 2.168, 7.091], [-9.011, 0.0, 7.091], [0.0, 4.335, 7.091], [-9.011, -2.168, 6.997], [-9.011, 2.168, 6.997], [-11.263, 0.0, 6.997], [-2.253, 4.335, 6.997], [-4.505, 2.168, 6.997], [-6.758, 0.0, 6.997], [-9.011, 6.503, 6.997], [-11.263, 4.335, 6.997], [-2.253, 8.671, 6.997], [-4.505, 6.503, 6.997], [-6.758, 4.335, 6.997], [-11.263, -4.335, 6.997], [-2.253, 0.0, 6.997], [-4.505, -2.168, 6.997], [-6.758, 8.671, 6.997]]}}, {"contact_thickness": "6 planes", "contact_strains": [0.0427, 0.0034], "area_A2": 146.49, "weight": 0.5, "values": {"electron_barrier_eV": 0.232, "hole_barrier_eV": 0.904, "work_function_of_slab_underside_eV": 4.673, "vacuum_level_change_on_adding_sheet_eV": 0.309, "rigid_work_of_separation_J_per_m2": 0.404, "spacing_between_outer_planes_A": 3.16}, "largest_force_eV_per_A": 0.019, "structure_from_learned_potential": {"cell_A": [[-0.0, 13.006, 0.0], [-11.263, -6.503, 0.0], [0.0, 0.0, 30.968]], "symbols": ["Hf", "Se", "Se", "Hf", "Se", "Se", "Hf", "Se", "Se", "Hf", "Se", "Se", "Hf", "Se", "Se", "Hf", "Se", "Se", "Hf", "Se", "Se", "Hf", "Se", "Se", "Hf", "Se", "Se", "Hf", "Se", "Se", "Hf", "Se", "Se", "Hf", "Se", "Se", "Ti", "Ti", "Ti", "Ti", "Ti", "Ti", "Ti", "Ti", "Ti", "Ti", "Ti", "Ti", "Ti", "Ti", "Ti", "C", "C", "C", "C", "C", "C", "C", "C", "C", "C", "C", "C", "C", "C", "C", "Ti", "Ti", "Ti", "Ti", "Ti", "Ti", "Ti", "Ti", "Ti", "Ti", "Ti", "Ti", "Ti", "Ti", "Ti", "C", "C", "C", "C", "C", "C", "C", "C", "C", "C", "C", "C", "C", "C", "C", "Ti", "Ti", "Ti", "Ti", "Ti", "Ti", "Ti", "Ti", "Ti", "Ti", "Ti", "Ti", "Ti", "Ti", "Ti", "C", "C", "C", "C", "C", "C", "C", "C", "C", "C", "C", "C", "C", "C", "C", "Ti", "Ti", "Ti", "Ti", "Ti", "Ti", "Ti", "Ti", "Ti", "Ti", "Ti", "Ti", "Ti", "Ti", "Ti", "C", "C", "C", "C", "C", "C", "C", "C", "C", "C", "C", "C", "C", "C", "C", "Ti", "Ti", "Ti", "Ti", "Ti", "Ti", "Ti", "Ti", "Ti", "Ti", "Ti", "Ti", "Ti", "Ti", "Ti", "C", "C", "C", "C", "C", "C", "C", "C", "C", "C", "C", "C", "C", "C", "C", "Ti", "Ti", "Ti", "Ti", "Ti", "Ti", "Ti", "Ti", "Ti", "Ti", "Ti", "Ti", "Ti", "Ti", "Ti", "C", "C", "C", "C", "C", "C", "C", "C", "C", "C", "C", "C", "C", "C", "C"], "positions_A": [[-19.593, 1.439, 22.414], [-19.614, 3.641, 23.919], [-17.724, 2.524, 20.848], [-15.883, 1.436, 22.434], [-15.877, 3.661, 23.914], [-14.043, 2.523, 20.84], [-17.756, 4.717, 22.346], [-17.758, 6.875, 23.878], [-15.865, 5.807, 20.735], [-19.672, 7.937, 22.346], [-19.644, 10.074, 23.926], [-17.78, 9.004, 20.75], [-13.992, 4.713, 22.351], [-13.99, 6.871, 23.889], [-12.071, 5.791, 20.77], [-15.868, 7.938, 22.332], [-15.873, 10.057, 23.931], [-13.949, 9.007, 20.759], [-17.752, 11.155, 22.4], [-17.748, 13.331, 23.968], [-15.88, 12.239, 20.853], [-10.237, 4.683, 22.38], [-10.23, 6.85, 23.934], [-8.334, 5.755, 20.837], [-12.074, 7.939, 22.366], [-12.102, 10.091, 23.928], [-10.17, 9.02, 20.802], [-14.002, 11.161, 22.398], [-14.005, 13.336, 23.963], [-12.161, 12.266, 20.823], [-10.252, 11.196, 22.371], [-10.253, 13.361, 23.919], [-8.408, 12.298, 20.752], [-12.167, 14.443, 22.401], [-12.136, 16.633, 23.921], [-10.319, 15.519, 20.783], [-0.008, -0.007, 17.686], [-0.002, 4.336, 17.672], [-2.258, 2.17, 17.708], [-4.506, -0.006, 17.704], [-6.757, -2.18, 17.668], [-9.022, -4.336, 17.68], [0.014, 8.672, 17.689], [-2.246, 6.506, 17.671], [-4.505, 4.347, 17.676], [-6.754, 2.17, 17.711], [-9.002, -0.007, 17.694], [-2.253, 10.828, 17.669], [-4.504, 8.667, 17.671], [-6.76, 6.507, 17.668], [-9.005, 4.34, 17.674], [-6.754, 4.355, 17.737], [-6.777, 8.664, 17.716], [-9.041, 6.518, 17.729], [0.006, 10.836, 17.731], [-2.222, 8.665, 17.721], [-4.5, 6.527, 17.722], [-6.745, 0.002, 17.743], [-9.014, -2.178, 17.732], [-0.034, 2.168, 17.73], [-2.274, 0.004, 17.741], [-4.505, -2.19, 17.734], [-8.981, 2.169, 17.736], [0.033, 6.514, 17.733], [-2.259, 4.35, 17.736], [-4.511, 2.173, 17.742], [-9.011, 6.503, 15.6], [-9.011, -2.168, 15.6], [0.0, 2.168, 15.6], [-2.253, 0.0, 15.6], [-4.505, -2.168, 15.6], [-6.758, 8.671, 15.6], [-9.011, 2.168, 15.6], [0.0, 6.503, 15.6], [-2.253, 4.335, 15.6], [-4.505, 2.168, 15.6], [-6.758, 0.0, 15.6], [-11.263, 4.335, 15.6], [-2.253, 8.671, 15.6], [-4.505, 6.503, 15.6], [-6.758, 4.335, 15.6], [-4.505, 4.335, 15.614], [-4.505, 8.671, 15.614], [-6.758, 6.503, 15.614], [-9.011, 4.335, 15.614], [0.0, 8.671, 15.614], [-2.253, 6.503, 15.614], [-4.505, 0.0, 15.614], [-6.758, -2.168, 15.614], [-9.011, -4.335, 15.614], [0.0, 13.006, 15.614], [-2.253, 10.838, 15.614], [-6.758, 2.168, 15.614], [-9.011, 0.0, 15.614], [0.0, 4.335, 15.614], [-2.253, 2.168, 15.614], [-6.758, 6.503, 13.456], [-6.758, -2.168, 13.456], [-9.011, -4.335, 13.456], [0.0, 0.0, 13.456], [-2.253, 10.838, 13.456], [-4.505, 8.671, 13.456], [-6.758, 2.168, 13.456], [-9.011, 0.0, 13.456], [0.0, 4.335, 13.456], [-2.253, 2.168, 13.456], [-4.505, 0.0, 13.456], [-9.011, 4.335, 13.456], [0.0, 8.671, 13.456], [-2.253, 6.503, 13.456], [-4.505, 4.335, 13.456], [-2.253, 4.335, 13.456], [-2.253, 8.671, 13.456], [-4.505, 6.503, 13.456], [-6.758, 4.335, 13.456], [-9.011, 2.168, 13.456], [-11.263, 0.0, 13.456], [-2.253, 0.0, 13.456], [-4.505, -2.168, 13.456], [-6.758, 8.671, 13.456], [-9.011, 6.503, 13.456], [0.0, 10.838, 13.456], [-4.505, 2.168, 13.456], [-6.758, 0.0, 13.456], [-9.011, -2.168, 13.456], [0.0, 2.168, 13.456], [-4.505, 6.503, 11.303], [-4.505, -2.168, 11.303], [-6.758, 8.671, 11.303], [-9.011, 6.503, 11.303], [0.0, 10.838, 11.303], [-2.253, 8.671, 11.303], [-4.505, 2.168, 11.303], [-6.758, 0.0, 11.303], [-9.011, -2.168, 11.303], [0.0, 2.168, 11.303], [-2.253, 0.0, 11.303], [-6.758, 4.335, 11.303], [-9.011, 2.168, 11.303], [0.0, 6.503, 11.303], [-2.253, 4.335, 11.303], [0.0, 4.335, 11.299], [-11.263, 2.168, 11.299], [-2.253, 6.503, 11.299], [-4.505, 4.335, 11.299], [-6.758, 2.168, 11.299], [-9.011, 0.0, 11.299], [-11.263, 6.503, 11.299], [-2.253, 10.838, 11.299], [-4.505, 8.671, 11.299], [-6.758, 6.503, 11.299], [-9.011, 4.335, 11.299], [-2.253, 2.168, 11.299], [-4.505, 0.0, 11.299], [-6.758, -2.168, 11.299], [-9.011, -4.335, 11.299], [-2.253, 6.503, 9.165], [-2.253, 10.838, 9.165], [-4.505, 8.671, 9.165], [-6.758, 6.503, 9.165], [-9.011, 4.335, 9.165], [0.0, 8.671, 9.165], [-2.253, 2.168, 9.165], [-4.505, 0.0, 9.165], [-6.758, -2.168, 9.165], [-9.011, -4.335, 9.165], [0.0, 0.0, 9.165], [-4.505, 4.335, 9.165], [-6.758, 2.168, 9.165], [-9.011, 0.0, 9.165], [0.0, 4.335, 9.165], [-9.011, -2.168, 9.153], [-9.011, 2.168, 9.153], [-11.263, 0.0, 9.153], [-2.253, 4.335, 9.153], [-4.505, 2.168, 9.153], [-6.758, 0.0, 9.153], [-9.011, 6.503, 9.153], [-11.263, 4.335, 9.153], [-2.253, 8.671, 9.153], [-4.505, 6.503, 9.153], [-6.758, 4.335, 9.153], [-11.263, -4.335, 9.153], [-2.253, 0.0, 9.153], [-4.505, -2.168, 9.153], [-6.758, 8.671, 9.153], [0.0, 6.503, 7.092], [0.0, 10.838, 7.092], [-2.253, 8.671, 7.092], [-4.505, 6.503, 7.092], [-6.758, 4.335, 7.092], [-9.011, 2.168, 7.092], [0.0, 2.168, 7.092], [-2.253, 0.0, 7.092], [-4.505, -2.168, 7.092], [-6.758, 8.671, 7.092], [-9.011, 6.503, 7.092], [-2.253, 4.335, 7.092], [-4.505, 2.168, 7.092], [-6.758, 0.0, 7.092], [-9.011, -2.168, 7.092], [-6.758, -2.168, 7.0], [-6.758, 2.168, 7.0], [-9.011, 0.0, 7.0], [0.0, 4.335, 7.0], [-2.253, 2.168, 7.0], [-4.505, 0.0, 7.0], [-6.758, 6.503, 7.0], [-9.011, 4.335, 7.0], [0.0, 8.671, 7.0], [-2.253, 6.503, 7.0], [-4.505, 4.335, 7.0], [-9.011, -4.335, 7.0], [0.0, 0.0, 7.0], [-2.253, 10.838, 7.0], [-4.505, 8.671, 7.0]]}, "structure_after_dft": {"cell_A": [[-0.0, 13.006, 0.0], [-11.263, -6.503, 0.0], [0.0, 0.0, 30.968]], "symbols": ["Hf", "Se", "Se", "Hf", "Se", "Se", "Hf", "Se", "Se", "Hf", "Se", "Se", "Hf", "Se", "Se", "Hf", "Se", "Se", "Hf", "Se", "Se", "Hf", "Se", "Se", "Hf", "Se", "Se", "Hf", "Se", "Se", "Hf", "Se", "Se", "Hf", "Se", "Se", "Ti", "Ti", "Ti", "Ti", "Ti", "Ti", "Ti", "Ti", "Ti", "Ti", "Ti", "Ti", "Ti", "Ti", "Ti", "C", "C", "C", "C", "C", "C", "C", "C", "C", "C", "C", "C", "C", "C", "C", "Ti", "Ti", "Ti", "Ti", "Ti", "Ti", "Ti", "Ti", "Ti", "Ti", "Ti", "Ti", "Ti", "Ti", "Ti", "C", "C", "C", "C", "C", "C", "C", "C", "C", "C", "C", "C", "C", "C", "C", "Ti", "Ti", "Ti", "Ti", "Ti", "Ti", "Ti", "Ti", "Ti", "Ti", "Ti", "Ti", "Ti", "Ti", "Ti", "C", "C", "C", "C", "C", "C", "C", "C", "C", "C", "C", "C", "C", "C", "C", "Ti", "Ti", "Ti", "Ti", "Ti", "Ti", "Ti", "Ti", "Ti", "Ti", "Ti", "Ti", "Ti", "Ti", "Ti", "C", "C", "C", "C", "C", "C", "C", "C", "C", "C", "C", "C", "C", "C", "C", "Ti", "Ti", "Ti", "Ti", "Ti", "Ti", "Ti", "Ti", "Ti", "Ti", "Ti", "Ti", "Ti", "Ti", "Ti", "C", "C", "C", "C", "C", "C", "C", "C", "C", "C", "C", "C", "C", "C", "C", "Ti", "Ti", "Ti", "Ti", "Ti", "Ti", "Ti", "Ti", "Ti", "Ti", "Ti", "Ti", "Ti", "Ti", "Ti", "C", "C", "C", "C", "C", "C", "C", "C", "C", "C", "C", "C", "C", "C", "C"], "positions_A": [[-19.62, 1.439, 22.446], [-19.623, 3.632, 23.961], [-17.743, 2.511, 20.88], [-15.878, 1.441, 22.454], [-15.878, 3.648, 23.954], [-14.018, 2.512, 20.876], [-17.756, 4.7, 22.377], [-17.753, 6.86, 23.928], [-15.87, 5.786, 20.79], [-19.646, 7.937, 22.388], [-19.637, 10.076, 23.97], [-17.77, 9.021, 20.81], [-13.994, 4.699, 22.384], [-14.0, 6.859, 23.937], [-12.092, 5.778, 20.825], [-15.873, 7.936, 22.366], [-15.875, 10.06, 23.967], [-13.97, 9.02, 20.816], [-17.753, 11.179, 22.439], [-17.752, 13.344, 24.001], [-15.879, 12.257, 20.892], [-10.24, 4.686, 22.419], [-10.244, 6.849, 23.979], [-8.349, 5.762, 20.876], [-12.104, 7.937, 22.404], [-12.113, 10.089, 23.969], [-10.207, 9.016, 20.852], [-14.0, 11.18, 22.436], [-14.001, 13.345, 23.998], [-12.146, 12.27, 20.862], [-10.249, 11.192, 22.404], [-10.244, 13.354, 23.966], [-8.394, 12.285, 20.809], [-12.136, 14.443, 22.437], [-12.131, 16.625, 23.967], [-10.285, 15.522, 20.841], [-0.013, -0.005, 17.649], [-0.003, 4.338, 17.637], [-2.263, 2.173, 17.665], [-4.508, -0.009, 17.663], [-6.758, -2.175, 17.635], [-9.024, -4.334, 17.644], [0.015, 8.673, 17.65], [-2.244, 6.502, 17.636], [-4.506, 4.345, 17.64], [-6.752, 2.174, 17.668], [-8.999, -0.007, 17.655], [-2.252, 10.833, 17.635], [-4.503, 8.669, 17.634], [-6.763, 6.504, 17.632], [-9.008, 4.341, 17.638], [-6.757, 4.348, 17.722], [-6.766, 8.663, 17.715], [-9.026, 6.509, 17.721], [0.003, 10.835, 17.721], [-2.239, 8.665, 17.717], [-4.503, 6.514, 17.718], [-6.751, -0.005, 17.729], [-9.014, -2.176, 17.722], [-0.019, 2.168, 17.722], [-2.265, -0.003, 17.728], [-4.505, -2.184, 17.72], [-8.994, 2.17, 17.725], [0.016, 6.506, 17.723], [-2.255, 4.345, 17.722], [-4.509, 2.173, 17.729], [-9.011, 6.503, 15.562], [-9.011, -2.168, 15.562], [0.0, 2.168, 15.562], [-2.253, 0.0, 15.562], [-4.505, -2.168, 15.562], [-6.758, 8.671, 15.562], [-9.011, 2.168, 15.562], [0.0, 6.503, 15.562], [-2.253, 4.335, 15.562], [-4.505, 2.168, 15.562], [-6.758, 0.0, 15.562], [-11.263, 4.335, 15.562], [-2.253, 8.671, 15.562], [-4.505, 6.503, 15.562], [-6.758, 4.335, 15.562], [-4.505, 4.335, 15.59], [-4.505, 8.671, 15.59], [-6.758, 6.503, 15.59], [-9.011, 4.335, 15.59], [0.0, 8.671, 15.59], [-2.253, 6.503, 15.59], [-4.505, 0.0, 15.59], [-6.758, -2.168, 15.59], [-9.011, -4.335, 15.59], [0.0, 13.006, 15.59], [-2.253, 10.838, 15.59], [-6.758, 2.168, 15.59], [-9.011, 0.0, 15.59], [0.0, 4.335, 15.59], [-2.253, 2.168, 15.59], [-6.758, 6.503, 13.436], [-6.758, -2.168, 13.436], [-9.011, -4.335, 13.436], [0.0, 0.0, 13.436], [-2.253, 10.838, 13.436], [-4.505, 8.671, 13.436], [-6.758, 2.168, 13.436], [-9.011, 0.0, 13.436], [0.0, 4.335, 13.436], [-2.253, 2.168, 13.436], [-4.505, 0.0, 13.436], [-9.011, 4.335, 13.436], [0.0, 8.671, 13.436], [-2.253, 6.503, 13.436], [-4.505, 4.335, 13.436], [-2.253, 4.335, 13.446], [-2.253, 8.671, 13.446], [-4.505, 6.503, 13.446], [-6.758, 4.335, 13.446], [-9.011, 2.168, 13.446], [-11.263, 0.0, 13.446], [-2.253, 0.0, 13.446], [-4.505, -2.168, 13.446], [-6.758, 8.671, 13.446], [-9.011, 6.503, 13.446], [0.0, 10.838, 13.446], [-4.505, 2.168, 13.446], [-6.758, 0.0, 13.446], [-9.011, -2.168, 13.446], [0.0, 2.168, 13.446], [-4.505, 6.503, 11.301], [-4.505, -2.168, 11.301], [-6.758, 8.671, 11.301], [-9.011, 6.503, 11.301], [0.0, 10.838, 11.301], [-2.253, 8.671, 11.301], [-4.505, 2.168, 11.301], [-6.758, 0.0, 11.301], [-9.011, -2.168, 11.301], [0.0, 2.168, 11.301], [-2.253, 0.0, 11.301], [-6.758, 4.335, 11.301], [-9.011, 2.168, 11.301], [0.0, 6.503, 11.301], [-2.253, 4.335, 11.301], [0.0, 4.335, 11.288], [-11.263, 2.168, 11.288], [-2.253, 6.503, 11.288], [-4.505, 4.335, 11.288], [-6.758, 2.168, 11.288], [-9.011, 0.0, 11.288], [-11.263, 6.503, 11.288], [-2.253, 10.838, 11.288], [-4.505, 8.671, 11.288], [-6.758, 6.503, 11.288], [-9.011, 4.335, 11.288], [-2.253, 2.168, 11.288], [-4.505, 0.0, 11.288], [-6.758, -2.168, 11.288], [-9.011, -4.335, 11.288], [-2.253, 6.503, 9.175], [-2.253, 10.838, 9.175], [-4.505, 8.671, 9.175], [-6.758, 6.503, 9.175], [-9.011, 4.335, 9.175], [0.0, 8.671, 9.175], [-2.253, 2.168, 9.175], [-4.505, 0.0, 9.175], [-6.758, -2.168, 9.175], [-9.011, -4.335, 9.175], [0.0, 0.0, 9.175], [-4.505, 4.335, 9.175], [-6.758, 2.168, 9.175], [-9.011, 0.0, 9.175], [0.0, 4.335, 9.175], [-9.011, -2.168, 9.146], [-9.011, 2.168, 9.146], [-11.263, 0.0, 9.146], [-2.253, 4.335, 9.146], [-4.505, 2.168, 9.146], [-6.758, 0.0, 9.146], [-9.011, 6.503, 9.146], [-11.263, 4.335, 9.146], [-2.253, 8.671, 9.146], [-4.505, 6.503, 9.146], [-6.758, 4.335, 9.146], [-11.263, -4.335, 9.146], [-2.253, 0.0, 9.146], [-4.505, -2.168, 9.146], [-6.758, 8.671, 9.146], [0.0, 6.503, 7.099], [0.0, 10.838, 7.099], [-2.253, 8.671, 7.099], [-4.505, 6.503, 7.099], [-6.758, 4.335, 7.099], [-9.011, 2.168, 7.099], [0.0, 2.168, 7.099], [-2.253, 0.0, 7.099], [-4.505, -2.168, 7.099], [-6.758, 8.671, 7.099], [-9.011, 6.503, 7.099], [-2.253, 4.335, 7.099], [-4.505, 2.168, 7.099], [-6.758, 0.0, 7.099], [-9.011, -2.168, 7.099], [-6.758, -2.168, 7.0], [-6.758, 2.168, 7.0], [-9.011, 0.0, 7.0], [0.0, 4.335, 7.0], [-2.253, 2.168, 7.0], [-4.505, 0.0, 7.0], [-6.758, 6.503, 7.0], [-9.011, 4.335, 7.0], [0.0, 8.671, 7.0], [-2.253, 6.503, 7.0], [-4.505, 4.335, 7.0], [-9.011, -4.335, 7.0], [0.0, 0.0, 7.0], [-2.253, 10.838, 7.0], [-4.505, 8.671, 7.0]]}}], "notes_on_the_results": {"notes": ["in the slab's own method the sheet's conduction edge lies at +0.06 eV from the Fermi level, so with 0.1 eV of smearing electrons enter that band and hold the Fermi level there; the electron barrier uses HSE06's edge with its spin–orbit shift, which lies at +0.17 eV from that one"]}, "run_times": ["starting structure from the learned potential PET-MAD, 2 runs (186 to 216 atoms): 68 to 88 s each on 16 vCPUs (Intel Xeon).", "r²SCAN+rVV10 relaxation in our DFT code, 2 runs (186 to 216 atoms): 795 to 1,066 s each on 60 vCPUs (AMD EPYC).", "r²SCAN+rVV10 single point in our DFT code, 2 runs (186 to 216 atoms): 432 to 471 s each on 60 vCPUs (AMD EPYC).", "r²SCAN+rVV10 single points on the whole and its two parts in our DFT code, 2 runs (186 to 216 atoms): 402 to 557 s each on 60 vCPUs (AMD EPYC)."]}